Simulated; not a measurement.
{"formula": "TlCl", "space_group": "Pm-3m", "property": "relaxed structure and ground state", "method": {"name": "B3LYP", "program": "dft", "in_general": "The crystal is relaxed with density functional theory in a plane-wave PAW code, using B3LYP, a hybrid functional that was fitted to molecules, with a fifth of exact exchange, with spin. DFT starts from a learned potential's guess (PET-MAD or PET-OMat) where that lies near the starting structure, and from the starting structure too where the guess goes far. A few collinear magnetic orders are tried wherever a moment survives, and the relaxation keeps the starting symmetry unless such an order lowers it. All this is at 0 K, for perfectly ordered crystals, without zero-point energy, spin–orbit coupling, a Hubbard U or long-range dispersion forces. Here r²SCAN relaxes each crystal first and searches its magnetic orders. B3LYP then relaxes it again on a coarser k-mesh, and its energy is corrected to the usual mesh by the change that r²SCAN shows between the two. In HSE06, where we tested it, that leaves an error of about 2 meV per atom in an insulator, and up to 20 in a metal. Where both functionals give a crystal no moments and a gap of over 0.15 eV, and r²SCAN shows that the coarser mesh displaces its structure, that is corrected in the same way.", "caveats": ["Spin–orbit coupling, which is left out, may narrow this gap. In our tests on 202 insulators with thallium, pooled over methods from PBE and r²SCAN to hybrids and G₀W₀, it took 0.15 eV off the gap in the median, and up to 1.0."]}, "values": {"volume_Å3_per_atom": 31.42, "density_g_per_cm3": 6.34, "formation_energy_eV_per_atom": -1.132, "band_gap_eV": 3.59, "least_direct_gap_eV": 3.59, "magnetic_order": "none"}, "structure": {"cell": {"a": 3.976}, "sites": [["Tl", "1a", 0, 0, 0], ["Cl", "1b", 0.5, 0.5, 0.5]], "relaxed_in": "B3LYP", "starting_structure": "a measured one from the Crystallography Open Database", "before_relaxation": {"space_group": "Pm-3m", "cell": {"a": 3.834}, "sites": [["Tl", "1a", 0, 0, 0], ["Cl", "1b", 0.5, 0.5, 0.5]]}}, "measured": ["Measured at an unlisted temperature: a = 3.834 Å (Wyckoff, Crystal Structures, volume 1, 1963; COD 9008794). That cell is probably in the old kX units, and so may be 0.2% too short. The relaxed volume is 11.5% larger."], "notes_on_the_results": {"notes": ["Relaxed TlCl: space group Pm-3m, 2 atoms in the primitive cell, 31.42 Å³ per atom, 6.34 g/cm³", "Neighbours: Tl has 8 Cl at 3.44 Å [TlCl₈ cube]. Cl has 8 Tl at 3.44 Å. The shortest Tl–Tl distance is 3.98 Å.", "Formation energy: −1.132 eV per atom, from hcp Tl (space group P6_3/mmc) and Cl₂ molecules.", "Magnetism: no moments.", "r²SCAN had relaxed the crystal to 28.28 Å³ per atom.", "Band gap (B3LYP): 3.59 eV, direct, at X. Spin–orbit coupling, which is left out, may narrow this gap. In our tests on 202 insulators with thallium, pooled over methods from PBE and r²SCAN to hybrids and G₀W₀, it took 0.15 eV off the gap in the median, and up to 1.0. On this structure r²SCAN's gap is 2.73 eV, and direct."]}, "run_times": {"this_calculation": ["The learned potential PET-MAD, first guess at the structure, which DFT may not use (2 atoms): 14 s on 4 vCPUs (AMD EPYC).", "r²SCAN single point, 3 runs (2 atoms): from 1 s (686 k-points) to 2 s (256 k-points, spin-polarised) on 4 vCPUs, summing to 4 s.", "r²SCAN relaxation, 2 runs (2 atoms): 2 s (256 k-points, 4 steps) and 3 s (686 k-points, 3 steps) on 4 vCPUs (AMD EPYC).", "B3LYP relaxation (2 atoms, 5×5×5 k-mesh, 5 steps): 12 s on 16 vCPUs (Intel Xeon).", "r²SCAN single point with band energies, 2 runs (2 atoms, 128 k-points): 1 s (bands at 45 k-points) and 1 s (bands at 4 k-points) on 4 vCPUs (Intel Xeon).", "B3LYP single point with band energies (2 atoms, 128 k-points, bands at 1 k-point): 14 s on 16 vCPUs (Intel Xeon).", "Together these used 8.6 vCPU-minutes."]}}